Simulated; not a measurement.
{"formula": "Ti3Rh5Pd", "space_group": "P6_3/mcm", "property": "electric field gradients and quadrupole couplings", "method": {"name": "r²SCAN", "program": "our DFT code", "known_error": "In our tests on 74 crystals, 83 quadrupole couplings of various elements lay typically 10% from the measured ones, and within 25% four times in five, though small ones can be far off."}, "notes": ["The gradients are for atoms at rest. Vzz is the tensor's principal value of largest size. A coupling is the size of eQVzz/h, for the isotope's tabulated quadrupole moment Q (Stone, IAEA, INDC(NDS)-0833, 2021). A site's number counts its element's sites in the structure's order.", "The gradient at Pd is what is left of large parts that cancel. In our repeats of gradients over 0.3 × 10²¹ V/m² that passed our other checks, our DFT code's and VASP's sizes differed by over a quarter at 3 of 36 sites of Pd and 12 of 55 of Pt."], "caution": "Some of these results are doubtful; see the notes after them.", "structure": {"cell": {"a": 7.461, "c": 5.376}, "sites": [["Ti", "6g", 0.344, 0, 0.25], ["Rh", "4d", "1/3", "2/3", 0], ["Rh", "6g", 0.6705, 0, 0.25], ["Pd", "2b", 0, 0, 0]], "relaxed_in": "r²SCAN", "starting_structure": "a calculated one from the Alexandria database"}, "values": {"sites": {"Ti": {"Vzz_1e21_V_per_m2": 2.08, "asymmetry": 0.5, "Vzz_axis": "along c (towards a neighbouring Rh)", "isotope": "49Ti", "quadrupole_coupling_size_MHz": 12.4, "highest_NQR_line_MHz": 2.59}, "Rh1": {"Vzz_1e21_V_per_m2": -2.07, "asymmetry": 0.0}, "Rh2": {"Vzz_1e21_V_per_m2": 7.16, "asymmetry": 0.41}, "Pd": {"Vzz_1e21_V_per_m2": -1.49, "asymmetry": 0.0, "isotope": "105Pd", "quadrupole_coupling_size_MHz": 23.8, "highest_NQR_line_MHz": 7.14}}}, "ground_state": {"method": "r²SCAN", "program": "our DFT code", "energy_above_hull_meV_per_atom": 59, "magnetic_order": "none"}, "notes_on_the_results": {"notes": ["At Rh1, Rh2 and Pd, a coarser mesh of k-points may change the gradient by up to a quarter, or by 0.04 × 10²¹ V/m² where it is small."]}, "run_times": {"this_property": ["Our DFT code, r²SCAN single point with electric field gradients (18 atoms, 972 k-points): 39 s on 16 vCPUs (Intel Xeon).", "Our DFT code, r²SCAN single point with electric field gradients (18 atoms, 441 k-points): 44 s on 4 vCPUs (Intel Xeon).", "Together these used 13 vCPU-minutes."]}}